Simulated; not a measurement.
{"formula": "Cr2HfS4", "space_group": "C2/m", "property": "magnetic ground state among collinear orders", "method": {"name": "r²SCAN", "program": "dft", "known_error": "On metals of V to Ni other than oxides and halides in our tests, it told rightly whether a magnet has a net moment or is an antiferromagnet in 82 of 96, made strong magnets' net moments 14% too large on average, and gave moments to 13 of 22 that have no magnetic order. Its competing phases and elements may have used any of our builds. Put on one zero, their energies agreed within 0.13 meV per atom in nine of ten, but about one magnetic run in fifty ended in another state."}, "notes": ["The moments are spins alone, and a site's is that within a sphere whose radius is about 0.4 of its atom's shortest bond.", "A label such as S1 counts that element's sites, in the structure's order.", "The values with spin–orbit coupling rest on a further run, with no atom moved and the spins started along c. All the others leave it out.", "The polarisation is averaged over about 0.1 eV.", "Moments that are too large can reverse the polarisation's sign, as they do in iron.", "In our tests r²SCAN made most magnetic metals' net moments too large, a few by over half. A weak moment can be several times too large, and even a large one may not be real.", "Without a U, r²SCAN can turn an insulating sulfide or selenide with moments into a metal, as r²SCAN did GaV₄S₈ in our tests, though most such metals had no gap in HSE06 either.", "r²SCAN puts the magnetic metals Cr, Fe and Co too low in energy beside many of their compounds, so this crystal's energy above the hull may be too high."], "caution": "Some of these results are doubtful; see the notes after them.", "structure": {"cell": {"a": 13.246, "b": 3.529, "c": 6.223, "beta": 117.54}, "sites": [["Cr", "4i", 0.2631, 0, 0.2794], ["Hf", "2a", 0, 0, 0], ["S", "4i", 0.1292, 0, 0.4519], ["S", "4i", 0.3645, 0, 0.0255]], "relaxed_in": "r²SCAN", "starting_structure": "a guess, made by putting other elements into another crystal's structure, and relaxing or resizing it with learned potentials"}, "values": {"magnetic_order": "ferromagnetic", "kind_of_order_is_decided_in_this_method": true, "net_moment_μB_per_formula_unit": 7.34, "magnetisation_T": 0.66, "site_moments_μB": {"Cr": 3.14, "Hf": 0.18, "S1": -0.07, "S2": -0.03}, "spin_polarisation_at_fermi_level_percent": 55, "with_spin_orbit": {"sizes_of_spin_moments_μB": {"Cr": 3.13, "Hf": 0.16}, "net_spin_moment_μB_per_formula_unit": 7.25}, "without_it_on_the_same_k_points": {"sizes_of_spin_moments_μB": {"Cr": 3.13, "Hf": 0.16}, "net_spin_moment_μB_per_formula_unit": 7.25}, "list_of_orders": [{"order": "parallel spins", "energy_meV_per_magnetic_atom": 0}, {"order": "spins opposed in all of the Cr–Cr pairs at 3.41 Å, none at 3.77 Å and all at 5.57 Å", "energy_meV_per_magnetic_atom": 34}, {"order": "spins opposed in all of the Cr–Cr pairs at 3.41 Å, all at 3.77 Å and none at 5.57 Å", "energy_meV_per_magnetic_atom": 40}, {"order": "spins opposed in none of the Cr–Cr pairs at 3.41 Å, all at 3.77 Å and all at 5.57 Å", "energy_meV_per_magnetic_atom": 45}]}, "ground_state": {"method": "r²SCAN", "program": "dft", "energy_above_hull_meV_per_atom": 63}, "notes_on_the_results": {"notes": ["By their coarse meshes of k-points, the list's energies can be several meV off.", "This is the lowest state found from 12 collinear starts. The list's distances and energies, per Cr, are from rougher runs with fewer k-points, on the structure relaxed from parallel spins. With the two compared states relaxed and with the full k-points, the best other state lies 19.4 meV per Cr higher. The list leaves out further states, from +49 up.", "The best other state, which lay at +34 meV per Cr in the rougher runs, has relaxed into a structure that differs from the ground state's by a strain of up to 1.9% and shifts of up to 0.05 Å. A start with parallel spins that is relaxed from there reaches no clearly lower form."]}}